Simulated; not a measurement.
{"formula": "Sc6BTe5", "space_group": "C2/m", "property": "relaxed structure and formation energy", "method": {"name": "r²SCAN", "program": "dft", "known_error": "On compounds other than oxides and halides in our tests, it missed measured formation enthalpies by 0.06 eV per atom and volumes by 1.6% on average. Its competing phases and elements may have used any of our builds. Put on one zero, their energies agreed within 0.13 meV per atom in nine of ten, but about one magnetic run in fifty ended in another state."}, "notes": ["A learned potential took the relaxation's first steps, and DFT finished it. No distortion of lower symmetry was looked for, except any that an order of spins or orbitals brings, so the crystal may be unstable against one.", "The values with spin–orbit coupling rest on a further run, with no atom moved and the spins started along c. All the others leave it out.", "The hull is built from a list of measured and predicted phases of these elements, in the same method. Most of those were relaxed by a learned potential and then loosely by DFT, which in a few left the potential's cell as it was.", "In our tests the cohesive energies of 22 transition metals missed by 0.4 eV per atom on average, and a compound carries its elements' errors in proportion.", "The states at the Fermi level are averaged over about 0.1 eV.", "A label such as Sc1 counts that element's sites, in the structure's order.", "Our list of phases has no other structure of this formula, so none was compared."], "caution": "Some of these results are doubtful; see the notes after them.", "values": {"formation_energy_eV_per_atom": -1.239, "energy_above_hull_meV_per_atom": 0, "cohesive_energy_eV_per_atom": 4.71, "band_gap_eV": 0.0, "states_at_fermi_level_per_eV_per_atom": 0.23, "unenhanced_sommerfeld_coefficient_mJ_per_K2_per_mol_of_atoms": 0.55, "density_g_per_cm3": 5.27, "volume_Å3_per_atom": 24.13, "magnetic_order": "antiferromagnetic", "kind_of_order_is_decided_in_this_method": true, "net_moment_μB_per_formula_unit": 0.0, "formation_energy_with_spin_orbit_eV_per_atom": -1.231, "band_gap_with_spin_orbit_eV": 0.0, "states_at_fermi_level_with_spin_orbit_per_eV_per_atom": 0.23, "dimensions_of_bonding": 3, "is_polar": false, "nearest_neighbours_Å": {"Sc–B": 2.4, "Sc–Te": 2.91}, "neighbours": {"Sc1": "1 B at 2.43 Å, 5 Te (2 at 2.96, 2 at 2.97 and 1 at 3.34 Å) and 4 Sc (2 at 3.38 and 2 at 3.46 Å) [ScBTe₅ octahedron, uneven bonds, angles 80 to 100°]", "Sc2": "1 B at 2.40 Å, 5 Te at 2.91 to 3.30 Å and 4 Sc (2 at 3.38, 1 at 3.41 and 1 at 3.46 Å) [ScBTe₅ octahedron, uneven bonds, angles 79 to 101°]", "B": "6 Sc (4 at 2.40 and 2 at 2.43 Å)", "Te1": "6 Sc (4 at 2.91 and 2 at 3.34 Å)", "Te2": "6 Sc (2 at 2.95 and 4 at 2.97 Å)", "Te3": "6 Sc (2 at 2.92, 2 at 2.96 and 2 at 3.30 Å)"}, "lowest_mixture_of_other_formulas": [{"formula": "ScTe", "space_group": "P6_3/mmc", "share_of_atoms": 0.75, "formation_energy_eV_per_atom": -1.342, "structure_is_from": "the Materials Project"}, {"formula": "ScB2", "space_group": "P6/mmm", "share_of_atoms": 0.125, "formation_energy_eV_per_atom": -0.903, "structure_is_from": "the Materials Project"}, {"formula": "Sc2Te", "space_group": "Pnma", "share_of_atoms": 0.125, "formation_energy_eV_per_atom": -0.924, "structure_is_from": "the Materials Project"}], "energy_above_that_mixture_meV_per_atom": -4}, "structure": {"cell": {"a": 7.108, "b": 12.303, "c": 7.024, "beta": 109.46}, "sites": [["Sc", "4i", 0.2011, 0, 0.78], ["Sc", "8j", 0.2072, 0.1375, 0.2113], ["B", "2a", 0, 0, 0], ["Te", "2d", 0, 0.5, 0.5], ["Te", "4g", 0, 0.3348, 0], ["Te", "4h", 0, 0.1766, 0.5]], "relaxed_in": "r²SCAN", "before_relaxation": {"source": "a guess, made by putting other elements into another crystal's structure, and relaxing or resizing it with learned potentials", "space_group": "C2/m", "cell": {"a": 7.113, "b": 12.307, "c": 7.032, "beta": 109.33}, "sites": [["Sc", "4i", 0.2032, 0, 0.7813], ["Sc", "8j", 0.2065, 0.1369, 0.2108], ["B", "2a", 0, 0, 0], ["Te", "2d", 0, 0.5, 0.5], ["Te", "4g", 0, 0.3342, 0], ["Te", "4h", 0, 0.1773, 0.5]]}}, "notes_on_the_results": {"notes": ["Through its 5 Te, each Sc shares edges with 8 Sc, and corners with 9 Sc (Sc–Te–Sc 70 to 180°). That count leaves out B.", "The formation energy is relative to hcp Sc (ferromagnetic in r²SCAN, unlike the real metal; the moments lower that metal by about 40 meV per Sc atom), α-rhombohedral B and trigonal Te.", "The relaxed crystal is itself among the listed phases, one built by analogy with a form of Sc₆GaTe₅.", "DFT often gives a metal weak moments that the real one lacks, so this one's may not be real."]}, "run_times": {"relaxation_and_ground_state": ["The learned potential PET-MAD, first guess at the structure, which DFT may not use (12 atoms): 10 s on 4 vCPUs (AMD EPYC).", "r²SCAN single point, 2 runs (12 atoms): 13 s (5×5×5 k-mesh, light settings) and 22 s (36 k-points, spin-polarised) on 4 vCPUs (AMD EPYC).", "r²SCAN single point, 32 runs (spin-polarised): from 11 s (12 atoms, 120 k-points, light settings) to 57 s (24 atoms, 144 k-points) on 16 vCPUs (AMD EPYC), summing to 12 min.", "r²SCAN relaxation (12 atoms, 135 k-points, spin-polarised, 5 steps): 26 s on 16 vCPUs (AMD EPYC).", "r²SCAN single point with band energies (24 atoms, 144 k-points, bands at 151 k-points, spin-polarised): 2.5 min on 16 vCPUs (AMD EPYC).", "r²SCAN single point with density of states (24 atoms, 32 k-points, 256-point k-mesh for the density of states, spin-polarised): 41 s on 16 vCPUs (AMD EPYC).", "r²SCAN+SOC single point with density of states (24 atoms, 32 k-points, 256-point k-mesh for the density of states): 2.8 min on 16 vCPUs (AMD EPYC).", "Together these used 5.0 vCPU-hours."]}}